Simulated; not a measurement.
{"formula": "AgPdPtF6", "space_group": "P4_2nm", "property": "effective masses", "method": {"name": "r²SCAN without spin–orbit coupling or phonons, as the bare bands' conductivity masses, averaged over each edge's carriers at 300 K", "program": "The DFT code and BoltzTraP2 26.3.1", "known_error": "We have no test on magnets, whose masses depend strongly on the functional."}, "notes": ["A carrier's mass is the harmonic mean over directions.", "The distance to the next band is the least at one k-point, among the states within 0.1 eV of the edge.", "A density-of-states mass is that of one band with both spins which would hold as many carriers.", "Spin–orbit coupling on its heavy atoms can change the masses markedly.", "Spin–orbit coupling splits a degenerate valence top, and can make the holes' density-of-states mass lighter.", "The moments are held in their order, which a real crystal may have lost at 300 K. Another order, even of nearly the same energy, can halve or double a heavy mass.", "Coordinates of k are in the reciprocal axes of the conventional cell.", "The remaining notes are on the crystal's structure and ground state.", "r²SCAN can choose the wrong magnetic order, or give one to a crystal that really has none."], "caution": "Some of these results are doubtful; see the notes after them.", "values": {"electron_mass_mₑ": 1.6, "electron_masses_by_direction_mₑ": {"in the ab plane": 1.3, "along c": 3.5}, "electron_density_of_states_mass_mₑ": 2.4, "effective_density_of_conduction_states_at_300_K_per_cm3": 9.4e+19, "conduction_bottom_at": "near k = (0.19, 0.19, 0.5)", "distance_to_the_next_conduction_band_of_its_spin_eV": 0.0, "distance_to_the_conduction_bottom_of_the_other_spin_eV": 0.5, "hole_mass_mₑ": 2.2, "hole_masses_by_direction_mₑ": {"in the ab plane": 1.6, "along c": 21}, "hole_density_of_states_mass_mₑ": 5.7, "effective_density_of_valence_states_at_300_K_per_cm3": 3.4e+20, "valence_top_at": "Z", "distance_to_the_next_valence_band_of_its_spin_eV": 0.0, "distance_to_the_valence_top_of_the_other_spin_eV": 0.98}, "structure": {"cell": {"a": 5.021, "c": 10.644}, "sites": [["Ag", "2a", 0, 0, 0], ["Pd", "2a", 0, 0, 0.3272], ["Pt", "2a", 0, 0, 0.6682], ["F", "4c", 0.1746, 0.1746, 0.5231], ["F", "4c", 0.1875, 0.1875, 0.8102], ["F", "4c", 0.2224, 0.2224, 0.1702]], "relaxed_in": "r²SCAN", "starting_structure": "a calculated one from the Alexandria database"}, "ground_state": {"method": "r²SCAN", "program": "dft", "energy_above_hull_meV_per_atom": 111, "magnetic_order": "ferromagnetic"}, "notes_on_the_results": {"notes": ["Two bands of one spin meet at the valence top, to within 5 meV.", "The gap of these bands, 0.14 eV, is well under HSE06's, 1.25, so their edges may be other states than the real ones, or have other shapes.", "The remaining notes are on the crystal's structure and ground state.", "Without a U, the gap in r²SCAN of a compound with moments on an open d shell can be several times too narrow."]}, "run_times": {"this_property": ["r²SCAN single point with band energies, 6 runs (18 atoms, 144 k-points, spin-polarised): from 23 s (bands at 30 k-points) to 98 s (bands at 320 k-points) on 16 vCPUs (AMD EPYC), summing to 6.7 min.", "r²SCAN single point with band energies (18 atoms, 144 k-points, bands at 1 k-point, spin-polarised): 32 s on 4 vCPUs (AMD EPYC).", "BoltzTraP2, band interpolation and Boltzmann transport (18 atoms, 5 bands, 615 irreducible k-points): 14 s on 4 vCPUs (AMD EPYC).", "Together these used 1.8 vCPU-hours."]}}